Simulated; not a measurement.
{"formula": "TlNp2F8", "space_group": "C2/m", "property": "orbital make-up of the electronic states", "method": {"name": "r²SCAN+U (U = 1 eV on Np), with Löwdin's projections of the states", "program": "dft", "known_error": "We haven't tested it with a U on an f shell, and without a U another choice of orbitals often changes a share by 10 to 60% of itself, and typically moves a centre by 0.1 eV, or by 0.3 for an early metal's d and 0.7 for a metal's p."}, "notes": ["The DFT code projects the states on free atoms' orbitals, made orthogonal by Löwdin's method, and our own script averages over energy, so counts and shares are approximate.", "A shell's centre is the mean energy of the middle 80% of its filled states, over all its element's atoms, and its marks are the means around their 10% and 90% points. Its count includes its share of the bonds, so a formally empty shell has one too.", "What a shell has below the lowest energy that is counted, as in the 2s bands of N, O and F, is left out, so its count can be short.", "Energies are from the Fermi level, and states are counted down to −12 eV, or −17 for Tl 6s. A shell may have gaps between its marks, so its centre is a mean and needn't be a level. Weight in a distant band can pull a mark far out, and the centre too.", "The U lowers the filled states of the shell that it acts on and raises the empty ones, so these figures depend on its size.", "In reality the 5f states of Np are much changed by spin–orbit coupling and by correlation, which are left out, so their figures are only a rough guide.", "Densities of states are of both spins, and are converged to about 5%, except beside narrow peaks and in dips. Those at the Fermi level are averaged over about 0.1 eV, so beside a steep edge they take in its tail.", "The rest of the states lies in shells that aren't named, such as most elements' outer s, or in no orbital, as between the atoms. Most metals' empty p shells aren't projected on, so their neighbours' counts and shares take in part of that weight.", "The d shell of Np is wide enough to take in part of the neighbours' states, so its weight in the filled states and at the Fermi level can be too high.", "These states are calculated without spin–orbit coupling, which would split Tl 6p.", "The remaining notes are on the crystal's structure and ground state.", "The ground state's moments on neptunium are the spins alone, without the orbital moments that spin–orbit coupling brings. The real moments on neptunium, and their order, may be quite different, or they may vanish.", "r²SCAN+U can choose the wrong magnetic order, or give one to a crystal that really has none."], "caution": "The crystal's structure or ground state is in some doubt; see the notes after the results.", "structure": {"cell": {"a": 7.199, "b": 11.028, "c": 4.465, "beta": 99.32}, "sites": [["Tl", "2a", 0, 0, 0], ["Np", "4h", 0, 0.3235, 0.5], ["F", "4g", 0, 0.2643, 0], ["F", "4i", 0.4, 0, 0.2345], ["F", "8j", 0.1912, 0.1465, 0.5722]], "relaxed_in": "r²SCAN+U (U = 1 eV on Np)", "starting_structure": "a calculated one from the Alexandria database"}, "values": {"filled_shells": {"Tl 6s": {"electrons_per_atom": 1.9, "centre_eV": -3.92, "lower_mark_eV": -6.9, "upper_mark_eV": -3.0}, "Tl 6p": {"electrons_per_atom": 0.3, "centre_eV": -5.79, "lower_mark_eV": -6.8, "upper_mark_eV": -4.6}, "Np 6d": {"electrons_per_atom": 1.0, "centre_eV": -6.41, "lower_mark_eV": -7.0, "upper_mark_eV": -5.3}, "Np 5f": {"electrons_per_atom": 3.8, "centre_eV": -1.4, "lower_mark_eV": -4.5, "upper_mark_eV": -0.4}, "F 2p": {"electrons_per_atom": 5.5, "centre_eV": -5.46, "lower_mark_eV": -6.7, "upper_mark_eV": -4.5}}, "states_at_the_fermi_level_per_eV_per_atom": 0.76, "mean_states_per_eV_per_atom_in_ranges_from_the_fermi_level": {"−1.5 to 0 eV": 0.42, "−0.3 to 0 eV": 0.28, "0 to 0.3 eV": 0.32, "0 to 1.5 eV": 0.064}, "shares_at_the_fermi_level_percent": {"Np 5f": 94, "F 2p": 4, "Np 6d": 1, "the rest": 1}, "states_at_the_fermi_level_per_eV_per_atom_of_its_element": {"Tl 6s": 0.003, "Tl 6p": 0.009, "Np 6d": 0.031, "Np 5f": 3.95, "F 2p": 0.047}}, "ground_state": {"method": "r²SCAN+U", "program": "dft", "energy_above_hull_meV_per_atom": 30, "magnetic_order": "antiferromagnetic", "kind_of_order_is_decided_in_this_method": false}, "notes_on_the_results": {"notes": ["Within 1.5 eV of the Fermi level the density of states, per eV and atom and averaged over about 0.1 eV, is highest (1.70) at −1.25 eV. It stays above half of that from −1.38 to −1.07 eV. Within 1.5 eV of the Fermi level it is lowest (0.000) at +0.95 eV.", "The remaining notes are on the crystal's structure and ground state.", "The magnetic order is undecided, since the lowest states are too close to rank with confidence.", "An order of the f orbitals strains the crystal by up to 0.9% and shifts atoms by up to 0.07 Å, which is averaged out in the structure that is given.", "The electrons with a U may settle in several states, and this is the lowest that a search found in this cell.", "The ground state's Fermi level lies less than 0.1 eV above a gap of about 1.0 eV, with 2 electrons between them for every 22 atoms, and about 0.1 eV below a gap of about 1.6 eV, with 2 holes between them for every 22 atoms.", "The crystal comes out as a metal with its U, which suits insulators: a U favours moments, and an order of charges or orbitals that would open a gap can be missed."]}, "run_times": {"this_property": ["r²SCAN+U single point with density of states (22 atoms, 144 k-points, 900-point k-mesh for the density of states, spin-polarised): 6.8 min on 16 vCPUs (Intel Xeon)."]}}